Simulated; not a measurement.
{"formula": "Ag3AsS4", "space_group": "I-42m", "property": "second-order optical susceptibility", "method": {"name": "r²SCAN perturbation theory to third order, for the electrons at low frequency with the ions held", "program": "The DFT code, with our own scripts for the figures over directions", "known_error": "In our tests on CdTe, ZnGeP₂, GaAs and ZnO, whose gaps in r²SCAN are under 1.5 eV, the largest entries were 1.2, 1.2, 1.35 and 3.2 times those measured with infrared light (ZnO's by Zu et al., arXiv:2304.14532), and a smaller entry was far rougher."}, "notes": ["The response has local fields but no excitons, and keeps r²SCAN's own gap, which is about 0.8 eV on its k-mesh, though a mesh can miss the band edges.", "d is half of χ⁽²⁾, in Voigt's notation with x, y and z along a, b and c. Symmetry, and Kleinman's at low frequency, gives the entries that aren't listed, and all change sign in the inverted crystal.", "A powder's d is Kurtz and Perry's root mean square over orientations, which ignores phase matching. The largest d is a size, without its sign.", "A direction in square brackets is a lattice vector's.", "The remaining notes are on the crystal's structure and ground state.", "r²SCAN puts Cu's and Ag's filled d levels too high, so such a compound's gap is typically 0.6 to 1.1 eV too narrow, and can close."], "caution": "Some of these results are doubtful; see the notes after them.", "structure": {"cell": {"a": 5.726, "c": 11.098}, "sites": [["Ag", "2a", 0, 0, 0], ["Ag", "4d", 0, 0.5, 0.25], ["As", "2b", 0, 0, 0.5], ["S", "8i", 0.222, 0.222, 0.3851]], "relaxed_in": "r²SCAN", "starting_structure": "a calculated one from the Open Quantum Materials Database"}, "values": {"powder_d_pm_per_V": 55.2, "largest_d_with_pump_and_harmonic_polarised_alike_pm_per_V": 75.4, "light_polarised_for_that_d": "along [221]", "d_pm_per_V": {"d14": -65.3}, "refractive_indices_for_light_polarised": {"across c": 2.816, "along c": 2.869}, "miller_ratio_pm_per_V": 0.159}, "ground_state": {"method": "r²SCAN", "program": "dft", "energy_above_hull_meV_per_atom": 10, "magnetic_order": "none"}, "notes_on_the_results": {"notes": ["Miller's ratio is the powder's d over the cube of the mean linear susceptibility. The run bounds its own numerical error at 0.02 pm/V in an entry of d.", "A polar vibration, at 7i cm⁻¹, is too near zero to tell whether the crystal would distort.", "The remaining notes are on the crystal's structure and ground state.", "The crystal lies 10 meV per atom above another structure of this formula, a measured one (COD 1509825) in space group Pmn2_1."]}, "run_times": {"this_property": ["r²SCAN DFPT Raman tensors and χ⁽²⁾ with their ground state (8 atoms, 4×4×4 k-mesh, 10×10×10 k-mesh for the density and further k-points of its own for the field's response): 3.0 min on 16 vCPUs (AMD EPYC)."]}}